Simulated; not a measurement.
{"formula": "Li2NdPmSe4", "space_group": "P2/m", "property": "relaxed structure and formation energy", "method": {"name": "r²SCAN", "program": "our DFT code", "known_error": "On compounds of trivalent lanthanides with 4f in the core in our tests, it missed measured volumes by 1.5% and five formation enthalpies by 0.1 eV per atom on average. Its competing phases and elements may have used any of our builds. Put on one zero, their energies agreed within 0.13 meV per atom in nine of ten, but about one magnetic run in fifty ended in another state."}, "notes": ["A learned potential took the relaxation's first steps, and DFT finished it. No distortion of lower symmetry was looked for, except any that an order of spins or orbitals brings, so the crystal may be unstable against one.", "The hull is built from a list of measured and predicted phases of these elements, in the same method. Most of those were relaxed by a learned potential and then loosely by DFT, which in a few left the potential's cell as it was.", "The density takes Pm's mass number as 145.", "A label such as Li1 counts that element's sites, in the structure's order.", "The formation energy is relative to bcc Li, double hcp Nd, double hcp Pm and trigonal Se.", "Our list of phases has no other structure of this formula, so none was compared.", "Nd and Pm are calculated as trivalent, with their 4f electrons held in the core, so those moments and levels are left out. Their PAW files are pslibrary's, regenerated with an added f projector that was set by agreement with VASP.", "Holding 4f in the core leaves false steps in formation energy from one lanthanide to the next. The energy above the hull mostly cancels these steps. A frozen 4f shell overstates the lanthanides' contraction. In our r²SCAN tests against measured cells, insulators' volumes were typically 2% too large with Pr or Nd and 1 to 2% too small with Dy to Tm, against 0.5% too large with Y, La or Lu.", "Promethium has no stable isotope, so this crystal is radioactive.", "The gap in r²SCAN is typically 20 to 30% too narrow, by our tests."], "values": {"formation_energy_eV_per_atom": -1.925, "energy_above_hull_meV_per_atom": 0, "band_gap_eV": 1.74, "gap_is_direct": true, "least_direct_gap_eV": 1.74, "density_g_per_cm3": 5.19, "volume_Å3_per_atom": 24.78, "magnetic_order_without_4f_moments": "none", "dimensions_of_bonding": 3, "is_polar": false, "nearest_neighbours_Å": {"Li–Se": 2.88, "Pm–Se": 2.94, "Nd–Se": 2.95}, "neighbours": {"Li1": "6 Se at 2.90 Å [LiSe₆ octahedron, angles 87 to 93°]", "Li2": "6 Se at 2.88 Å [LiSe₆ octahedron, angles 87 to 93°]", "Nd": "6 Se at 2.95 Å [NdSe₆ octahedron]", "Pm": "6 Se at 2.94 Å [PmSe₆ octahedron]", "Se1": "3 Li (2 at 2.88 and 1 at 2.90 Å), 1 Pm at 2.94 Å and 2 Nd at 2.95 Å", "Se2": "3 Li (1 at 2.88 and 2 at 2.90 Å), 2 Pm at 2.94 Å and 1 Nd at 2.95 Å"}, "lowest_mixture_of_other_formulas": [{"formula": "LiPmSe2", "space_group": "R-3m", "share_of_atoms": 0.5, "formation_energy_eV_per_atom": -1.931, "structure_is_by_analogy": true}, {"formula": "LiNdSe2", "space_group": "R-3m", "share_of_atoms": 0.5, "formation_energy_eV_per_atom": -1.92, "structure_is_by_analogy": true}], "energy_above_that_mixture_meV_per_atom": 0}, "structure": {"cell": {"a": 6.965, "b": 4.185, "c": 7.249, "beta": 110.3}, "sites": [["Li", "1a", 0, 0, 0], ["Li", "1f", 0, 0.5, 0.5], ["Nd", "1e", 0.5, 0.5, 0], ["Pm", "1g", 0.5, 0, 0.5], ["Se", "2m", 0.2422, 0, 0.7458], ["Se", "2n", 0.243, 0.5, 0.2493]], "relaxed_in": "r²SCAN", "before_relaxation": {"source": "a calculated one from the Alexandria database", "space_group": "P2/m", "cell": {"a": 6.957, "b": 4.194, "c": 7.261, "beta": 110.29}, "sites": [["Li", "1a", 0, 0, 0], ["Li", "1f", 0, 0.5, 0.5], ["Nd", "1e", 0.5, 0.5, 0], ["Pm", "1g", 0.5, 0, 0.5], ["Se", "2m", 0.2404, 0, 0.7456], ["Se", "2n", 0.2412, 0.5, 0.249]]}}, "notes_on_the_results": {"notes": ["Through its 6 Se, Li1 shares edges with 6 Li, 4 Nd and 2 Pm, and corners with 6 Pm. Through its 6 Se, Li2 shares edges with 6 Li, 2 Nd and 4 Pm, and corners with 6 Nd. Through its 6 Se, Nd shares edges with 6 Li, 2 Nd and 4 Pm, and corners with 6 Li. Through its 6 Se, Pm shares edges with 6 Li, 4 Nd and 2 Pm, and corners with 6 Li.", "No moments survive from a start with parallel spins.", "The band gap is direct, at Γ. The conduction bands are as low at the zone-boundary point k = (0.5, 0.5, −0.5), to within 0.01 eV. Here k is in the reciprocal axes of the conventional cell."]}, "run_times": {"relaxation_and_ground_state": ["The learned potential PET-OMat, first guess at the structure, which DFT may not use (8 atoms): 8 s on 4 vCPUs (AMD EPYC).", "Our DFT code, r²SCAN single point, 2 runs (8 atoms): 16 s (200 k-points) and 19 s (54 k-points, spin-polarised) on 4 vCPUs (Intel Xeon).", "Our DFT code, r²SCAN relaxation (8 atoms, 54 k-points, 6 steps): 19 s on 4 vCPUs (Intel Xeon).", "Our DFT code, r²SCAN single point with band energies, 2 runs (8 atoms, 48 k-points): 9 s (bands at 10 k-points) and 21 s (bands at 114 k-points) on 4 vCPUs (Intel Xeon).", "Together these used 6.1 vCPU-minutes."]}}